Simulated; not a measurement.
{"formula": "Ca3Ge(SO4)2(OH)6·3H2O", "space_group": "P6_3/mmc", "property": "refractive index and optical absorption", "method": {"name": "r²SCAN by independent particles, moved to HSE06's gap, without excitons, local fields, phonons or spin–orbit coupling", "program": "dft", "known_error": "In our tests on 54 crystals with direct gaps over 1.2 eV, it missed the refractive index measured below the gap by 3% on average, while Abbe numbers were about a quarter too high, and absorption near the edge was often only half the measured."}, "notes": ["The onsets share the error of HSE06's gap. In our tests on 19 crystals other than halides to which it gave over 6 eV, HSE06 missed the measured gap, mostly an edge of absorption, by 0.65 eV on average, and was usually too narrow.", "The remaining notes are on the crystal's structure and ground state.", "The gap in r²SCAN is typically 20 to 30% too narrow, by our tests."], "structure": {"cell": {"a": 8.486, "c": 10.824}, "sites": [["Ca", "6h", 0.1517, 0.3034, 0.25], ["Ge", "2a", 0, 0, 0], ["H", "12k", 0.156, 0.312, 0.5598], ["H", "12k", 0.4492, 0.8984, 0.6809], ["S", "4f", "1/3", "2/3", 0.0254], ["O", "4f", "1/3", "2/3", 0.6118], ["O", "6h", 0.508, 0.016, 0.25], ["O", "12k", 0.101, 0.202, 0.6099], ["O", "12k", 0.2382, 0.4764, 0.0685]], "relaxed_in": "r²SCAN", "starting_structure": "a measured one from the Crystallography Open Database"}, "values": {"refractive_index_at_long_wavelengths": 1.58, "electronic_permittivity": 2.5, "refractive_index_at_589_nm": 1.59, "refractive_index_at_589_nm_by_polarisation": {"across c": 1.59, "along c": 1.61}, "birefringence_at_long_wavelengths": 0.022, "birefringence_at_589_nm": 0.022, "abbe_number": 79, "onset_of_direct_absorption_at_1_per_μm_eV": 7.66, "onset_above_band_gap_eV": 0.88, "onset_of_direct_absorption_at_10_per_μm_eV": 8.46, "direct_absorption_at_589_nm_per_μm": 0, "efficiency_of_an_ideal_solar_cell_0.5_μm_thick_by_direct_absorption_percent": 0.0}, "measured": ["Measured on Ca3Ge(SO4)2(OH)6(H2O)3 (schaurteite): refractive index 1.569 (at 589 nm).", "Measured on Ca3Ge(SO4)2(OH)6(H2O)3 (schaurteite, P-62c): refractive index 1.569 (at 589 nm, in the basal plane).", "Measured on Ca3Ge(OH)6(SO4)2(H2O)3 (schaurteite): refractive index 1.581 (at 589 nm, along c).", "Measured on Ca3Ge(OH)6(SO4)2(H2O)3 (schaurteite): refractive index 1.569 (at 589 nm, in the basal plane).", "Measured on Ca3Ge(SO4)2(OH)6(H2O)3 (schaurteite, P-62c): refractive index 1.581 (at 589 nm, along c)."], "ground_state": {"method": "r²SCAN", "program": "dft", "energy_above_hull_meV_per_atom": 0, "magnetic_order": "none"}, "notes_on_the_results": {"notes": ["Every transition is moved up by 1.24 eV, which makes the least direct gap 6.78 eV, as in HSE06. That is also its band gap.", "The transition across r²SCAN's least direct gap, at Γ, is forbidden or nearly so: its Kane energy 2|p|²/m is under 0.01 eV. The first transition at that point whose mean Kane energy is 1 eV or more lies 0.87 eV higher.", "Direct absorption that is under 1 per μm, but can still matter in a thick piece, begins at the least direct gap of 6.78 eV.", "Some polarisation reaches 1 per μm at 7.64 eV, and at 7.89 eV all of them do, a spread of 0.24 eV. By axis, it is first reached at 7.64 eV across c and 7.89 eV along c.", "Up to 14 eV, the mean ε₂, smoothed by 0.1 eV, has a peak of 3.7 at 11.2 eV."]}, "run_times": {"this_property": ["HSE06 single point with band energies (70 atoms, 18 k-points, bands at 2 k-points): 54 s on 32 vCPUs (AMD EPYC).", "r²SCAN single point with independent-particle optics (70 atoms, 48 k-points, 376 bands, k·p interpolation between the k-points): 68 s on 16 vCPUs (AMD EPYC).", "r²SCAN single point with independent-particle optics (70 atoms, 48 k-points, 1 k-point for the optics, 151 empty bands): 30 s on 16 vCPUs (AMD EPYC).", "Together these used 55 vCPU-minutes."]}}